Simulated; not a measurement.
{"formula": "RbCeMgCl6", "space_group": "P-31c", "property": "magnetic ordering temperature, exchange couplings and magnons", "method": {"name": "r²SCAN+U (U = 1 eV on Ce) fit to collinear orders' energies, with a classical Monte Carlo", "program": "The DFT code and UppASD 6.0.2", "known_error": "Our tests had too few crystals with such spins to give its error."}, "notes": ["These values belong to the calculated collinear order, which may well not be the real one, and another order would have others.", "The couplings are from the energies of collinear orders, with the relaxed crystal held. 9 runs were made, in cells of up to 36 atoms. The k-meshes have 8 to 32 points.", "The remaining notes are on the crystal's structure and ground state.", "In our tests on UO₂, CeO₂ and CeF₃, the gap in r²SCAN+U was about 1 to 3 eV too narrow (against the measured gaps in Chen and Kaltsoyannis, J. Phys. Chem. C 126, 11426, 2022; Lukens et al., Chemical Science, 2023; and Itoh et al., Journal of Luminescence, 2009).", "r²SCAN+U can choose the wrong magnetic order, or give one to a crystal that really has none."], "caution": "Some of these results are doubtful; see the notes after them.", "values": {"curie_temperature_K": null}, "structure": {"cell": {"a": 6.932, "c": 14.223}, "sites": [["Rb", "2b", 0, 0, 0], ["Ce", "2c", "1/3", "2/3", 0.25], ["Mg", "2d", "2/3", "1/3", 0.25], ["Cl", "12i", 0.0272, 0.3836, 0.6461]], "relaxed_in": "r²SCAN+U (U = 1 eV on Ce)", "starting_structure": "a calculated one from the Alexandria database"}, "ground_state": {"method": "r²SCAN+U", "program": "dft", "energy_above_hull_meV_per_atom": 36, "magnetic_order": "ferromagnetic", "kind_of_order_is_decided_in_this_method": false}, "notes_on_the_results": {"notes": ["Because of the f moments of Ce, none of the figures below is given as a value.", "They are fitted to E = −Σ J e·e over pairs of unit vectors, so a positive J favours parallel spins. There are 2 couplings, out to 8.2 Å, which take in those of longer bonds. The fit misses the energies by 0.00 meV per spin, where those energies span 0.00 meV per spin. The spins are Ce 1.0 μB, by the orders' net moments. Spin–orbit coupling is left out, and the functional describes the f moments of Ce badly, so what follows may be far from the truth.", "No coupling reaches 0.01 meV, so its spins are as good as free, and there are no values.", "The remaining notes are on the crystal's structure and ground state.", "The magnetic order is undecided, since the lowest states are too close to rank with confidence."]}, "run_times": {"this_property": ["r²SCAN+U single point, 2 runs (18 atoms, 32 k-points, spin-polarised): 99 s to 2.0 min each on 4 vCPUs (Intel Xeon).", "r²SCAN+U single point, 7 runs (36 atoms, spin-polarised): from 50 s (16 k-points) to 1.9 min (8 k-points) on 16 vCPUs (Intel Xeon), summing to 8.6 min.", "Together these used 2.5 vCPU-hours."]}}